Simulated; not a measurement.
{"formula": "CsCuUS4", "space_group": "P2_1/m", "property": "band gap", "method": {"name": "HSE06, without phonons or spin–orbit coupling", "program": "dft", "known_error": "In our tests HSE06 left no gap in two magnets that are measured to have one of about 1 eV or more."}, "notes": ["The calculation keeps the crystal's symmetry, so it could miss a gap that needs orbitals or charges to order, or atoms to pair.", "The remaining notes are on the crystal's structure and ground state.", "A partly filled 5f shell has several states in r²SCAN, and a calculation can end in one that is up to 0.1 eV per atom above the lowest, with another gap and another ranking of the magnetic orders.", "The ground state's moments on uranium are the spins alone, without the orbital moments that spin–orbit coupling brings. The real moments on uranium, and their order, may be quite different, or they may vanish.", "r²SCAN puts the filled 5f levels of uranium too high and the empty ones too low, which can close a gap, and then makes its magnetic order unreliable.", "r²SCAN+rVV10 can give a metal moments that are too large, or that the real one lacks, and can choose the wrong order."], "caution": "The crystal's structure or ground state is in some doubt; see the notes after the results.", "values": {"band_gap_eV": 0.0}, "structure": {"cell": {"a": 6.64, "b": 5.563, "c": 9.906, "beta": 113.55}, "sites": [["Cs", "2e", 0.1831, 0.25, 0.4568], ["Cu", "2e", 0.0921, 0.25, 0.8353], ["U", "2e", 0.7131, 0.25, 0.9439], ["S", "2e", 0.1505, 0.25, 0.0764], ["S", "2e", 0.7322, 0.25, 0.6926], ["S", "4f", 0.3265, 0.5187, 0.8111]], "relaxed_in": "r²SCAN+rVV10", "starting_structure": "a calculated one from the Alexandria database"}, "ground_state": {"method": "r²SCAN+rVV10", "program": "dft", "energy_above_hull_meV_per_atom": 61, "band_gap_eV": 0.0, "band_gap_with_spin_orbit_eV": 0.0, "magnetic_order": "ferromagnetic", "kind_of_order_is_decided_in_this_method": false}, "notes_on_the_results": {"notes": ["Neither spin has a gap at the Fermi level in HSE06.", "The remaining notes are on the crystal's structure and ground state.", "The crystal's relaxation moved far from the starting structure.", "The magnetic order is undecided, since the lowest states are too close to rank with confidence."]}, "run_times": {"this_property": ["HSE06 single point with band energies (14 atoms, 48 k-points, bands at 10 k-points, spin-polarised): 13 min on 16 vCPUs (AMD EPYC).", "HSE06 single point with band energies (14 atoms, 48 k-points, bands at 10 k-points, spin-polarised): 9.9 min on 32 vCPUs (Intel Xeon).", "PBEsol+U single point, 3 runs (14 atoms, 12 k-points, spin-polarised): 28 s to 3.2 min each on 4 vCPUs (Intel Xeon), summing to 5.5 min.", "PBEsol+U search for the lowest filling of the orbitals (14 atoms, 12 k-points, spin-polarised, light settings): 7.6 min on 4 vCPUs (Intel Xeon).", "Together these used 9.6 vCPU-hours."]}}